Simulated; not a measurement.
{"formula": "TaFeCoNi", "space_group": "Pmmm", "property": "optical response and colour of a metal", "method": {"name": "r²SCAN", "program": "dft", "known_error": "In our tests on 21 metals, its reflectance near 633 nm missed the measured one by 4 percentage points in the median, but by 19 to 28 in copper, TiN and AuAl₂, and in an earlier test by 38 in VN."}, "notes": ["The spectrum is that of independent particles, without local fields or spin–orbit coupling. The free electrons' damping isn't calculated, but taken as 0.1 eV. The transitions between bands are smeared by 0.1 eV, and their lifetimes, which would smooth peaks and dips, are left out.", "A reflectance is a flat surface's at normal incidence, and the colour is that of its mirror reflection in daylight. They and ε are means over polarisations. The film is free-standing and has that mean ε, and the sunlight is AM1.5G. The sphere is far smaller than the wavelength, and a value for a range is a mean over photon energy.", "These are the figures of the magnetic order that is given, and can change much with that order. The plasma energy and colour can be far off if the moments are false.", "The lowest plasmon is taken as the first energy at which ε₁ rises through zero with an ε₂ under 2, or under 5 if that zero is sharp. The strongest peak of energy loss can lie far higher. Over 8 eV ε₁ often grazes zero, so the plasmon can be many eV wide, and another zero could have counted. Its energy hasn't been tested against measurement.", "The remaining notes are on the crystal's structure and ground state.", "r²SCAN puts the magnetic metals Cr, Fe and Co too low in energy beside many of their compounds, so one that has been made can seem unstable, most of all where that element is among its competing phases.", "r²SCAN can give a metal moments that are too large, or that the real one lacks, and can choose the wrong order."], "values": {"unscreened_plasma_energy_of_free_electrons_eV": 3.83, "least_unscreened_plasma_energy_over_polarisations_eV": 3.71, "polarisation_of_plasmon_and_onset": "none, as they are those of the mean ε", "lowest_plasmon_eV": 16.91, "interband_onset_eV": null, "reflectance_percent": {"450 nm": 60, "550 nm": 63, "633 nm": 59, "650 nm": 59}, "permittivity_at_633_nm": {"ε1": 16, "ε2": 38}, "interband_ε2": {"0.5 eV": 27, "0.75 eV": 26, "1 eV": 24, "1.25 eV": 26, "1.5 eV": 34, "2 eV": 38, "3 eV": 27, "5 eV": 10}, "colour_CIELAB": {"L*": 83, "a*": -2, "b*": 2, "C*": 3}, "sunlight_absorbed_by_an_opaque_piece_percent": 41, "daylight_through_a_10_nm_film_percent": 10, "width_of_hyperbolic_range_eV": 0.0, "absorption_of_a_small_sphere_in_water_um2_per_um3": {"400 to 700 nm": 7.7, "700 to 1350 nm": 2.6}, "mean_interband_ε2_from_800_to_2500_nm": 27}, "structure": {"cell": {"a": 3.643, "b": 3.637, "c": 3.67}, "sites": [["Ta", "1a", 0, 0, 0], ["Fe", "1d", 0.5, 0, 0.5], ["Co", "1f", 0.5, 0.5, 0], ["Ni", "1g", 0, 0.5, 0.5]], "relaxed_in": "r²SCAN", "starting_structure": "a calculated one from the Alexandria database"}, "ground_state": {"method": "r²SCAN", "program": "dft", "energy_above_hull_meV_per_atom": 142, "magnetic_order": "ferromagnetic"}, "notes_on_the_results": {"notes": ["The free electrons' plasma energy is 3.83 eV (3.9 along a, 3.7 along b and 3.8 along c). The mean ε₁ first rises through zero at 0.59 eV, but with an ε₂ of 34 that is too damped to count as a plasmon. The lowest zero that is sharp, or has little loss, is the plasmon at 16.91 eV.", "Up to 8 eV, the mean ε₂ of the transitions between bands has a local peak of 43 at 2.1 eV. It is already over 1 at 0.3 eV, the lowest energy that is looked at, so no onset is given. A clear window, in which it stays under 1 just above the plasmon, is looked for only where the plasmon lies under 5 eV.", "At 633 nm, depending on the polarisation, it reflects 61% along a, 57% along b and 60% along c, a contrast of 5 points by the unrounded values.", "The absorption of a small sphere of it in water has no strong, clear peak between 0.5 and 5 eV, but rises to 49 μm² per μm³ by 5 eV. The sphere's plasmon needs ε₁ near −3.5 and a small ε₂.", "From 2.28 eV to 2.88 eV, ε₁ is negative for one polarisation and positive for another, and that is the widest of several such stretches. But to count as hyperbolic it has to be larger in size than ε₂ in both, and no such range is 0.05 eV wide. Within that stretch it comes nearest at 2.60 eV, where ε is −3.8 + 30i along a, 3.3 + 32i along b and 0.62 + 27i along c."]}, "run_times": {"this_property": ["r²SCAN single point with independent-particle optics (4 atoms, 4,312 k-points, 2,156-point k-mesh for the optics, 70 bands, k·p interpolation between the k-points, spin-polarised): 53 s on 16 vCPUs (AMD EPYC)."]}}